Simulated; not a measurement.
{"formula": "NiPdO3", "space_group": "R-3", "property": "refractive index and optical absorption", "method": {"name": "r²SCAN+U by independent particles, moved to HSE06's gap, without excitons, local fields, phonons or spin–orbit coupling", "program": "dft", "known_error": "We have no test on magnets, and in our tests on 54 other crystals with direct gaps over 1.2 eV, it missed the refractive index measured below the gap by 3% on average."}, "notes": ["In a magnet one shift for all transitions is crude, and those within an ion's own shell, which colour many such crystals, are missing.", "The onsets share the error of HSE06's gap. In our tests on 44 magnetic insulators of 3d metals, HSE06 missed the measured gap, mostly an edge of absorption, by 0.7 eV on average, and was usually too wide.", "Coordinates of k are in the reciprocal axes of the conventional cell.", "The remaining notes are on the crystal's structure and ground state.", "In our tests on oxides of divalent Mn or Ni, the gap in r²SCAN with a U was mostly too narrow, by up to 1.8 eV.", "r²SCAN+U can choose the wrong magnetic order, or give one to a crystal that really has none."], "values": {"refractive_index_at_long_wavelengths": 2.9, "electronic_permittivity": 8.44, "refractive_index_at_589_nm": 3.27, "refractive_index_at_589_nm_by_polarisation": {"across c": 3.26, "along c": 3.28}, "birefringence_at_long_wavelengths": 0.005, "birefringence_at_589_nm": 0.027, "abbe_number": 5.6, "onset_of_direct_absorption_at_1_per_μm_eV": 2.92, "onset_above_band_gap_eV": 0.12, "onset_of_direct_absorption_at_10_per_μm_eV": 2.99, "direct_absorption_at_589_nm_per_μm": 0, "efficiency_of_an_ideal_solar_cell_0.5_μm_thick_by_direct_absorption_percent": 5.3}, "structure": {"cell": {"a": 5.096, "c": 13.755}, "sites": [["Ni", "6c", 0, 0, 0.1434], ["Pd", "6c", 0, 0, 0.3429], ["O", "18f", 0.0071, 0.3076, 0.2507]], "relaxed_in": "r²SCAN+U (U = 2.4 eV on Ni)", "starting_structure": "a guess, made by putting other elements into another crystal's structure, and relaxing or resizing it with learned potentials"}, "ground_state": {"method": "r²SCAN+U", "program": "dft", "energy_above_hull_meV_per_atom": 0, "magnetic_order": "antiferromagnetic"}, "notes_on_the_results": {"notes": ["Every transition is moved up by 1.08 eV, which makes the least direct gap 2.92 eV, as in HSE06. The band gap in HSE06 is 2.80 eV, and without phonons nothing is absorbed between the two.", "The transition across r²SCAN+U's least direct gap, at a point near k = (0.33, 0.24, 0.95), is weak: its Kane energy 2|p|²/m is 0.12 eV, as a mean over polarisations. No transition at that point up to 3.0 eV higher has a mean Kane energy of 1 eV. But absorption is strong just above that gap, so the transition across the least direct gap doesn't describe the edge.", "Up to 10 eV, the mean ε₂, smoothed, has a peak of 15 at 3.8 eV.", "Sunlight (AM1.5G) offers 3.1 mA/cm² above the band gap of 2.80 eV, of which a film 500 nm thick on a mirror, with no reflection at its front, absorbs 2.3 by direct transitions. With only the radiative loss of a perfect absorber with that gap, a film's efficiency would be 5.3%."]}, "run_times": {"this_property": ["HSE06 single point with band energies (10 atoms, 4×4×4 k-mesh, bands at 5 k-points, spin-polarised): 36 s on 16 vCPUs (AMD EPYC).", "r²SCAN+U single point with independent-particle optics, 2 runs (10 atoms, 432 k-points, spin-polarised): 21 s (1 k-point for the optics, 34 empty bands) and 2.3 min (46 empty bands) on 16 vCPUs (AMD EPYC).", "Together these used 52 vCPU-minutes."]}}